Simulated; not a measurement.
{"formula": "Ba6Au3In", "space_group": "P2_1/m", "property": "vacancy", "of": {"defect": "Ba vacancy", "site": ["Ba", "2e", 0.0254, 0.25, 0.3881], "charge": 0}, "method": {"name": "r²SCAN supercell, relaxed in a fixed cell", "program": "dft", "known_error": "In 25 pure metals the vacancy's energy was 0.3 eV from the measured one on average and up to 1.1 eV off; no alloy or metallic compound was checked, and of magnetic compounds only two oxides, whose O vacancies were 0.3 and 0.9 eV too high."}, "notes": ["It is in a supercell of 60 atoms that repeats every 13.6 Å.", "Its cell was run without spin, so no moment was looked for.", "In the compound the chemical potential of Ba is at most its element's, and wherever it is lower, the vacancy costs less by as much.", "An element's sites are numbered in the order in which the structure lists them.", "The values leave out spin–orbit coupling."], "values": {"formation_energy_with_its_atom_put_in_its_element_eV": 1.2, "the_same_with_no_atom_moved_eV": 1.76, "element_as": "bcc Ba (space group Im-3m)", "change_of_net_moment_muB": null}, "structure": {"cell": {"a": 13.648, "b": 4.753, "c": 14.086, "beta": 108.67}, "sites": [["Ba", "2e", 0.0254, 0.25, 0.3881], ["Ba", "2e", 0.1079, 0.25, 0.9453], ["Ba", "2e", 0.3746, 0.25, 0.5338], ["Ba", "2e", 0.5758, 0.25, 0.9075], ["Ba", "2e", 0.7043, 0.25, 0.2452], ["Ba", "2e", 0.7741, 0.25, 0.7342], ["Au", "2e", 0.0554, 0.25, 0.1637], ["Au", "2e", 0.3401, 0.25, 0.9209], ["Au", "2e", 0.8163, 0.25, 0.4991], ["In", "2e", 0.4479, 0.25, 0.2961]], "relaxed_in": "r²SCAN", "starting_structure": "a calculated one from the Alexandria database"}, "ground_state": {"method": "r²SCAN", "program": "dft", "energy_above_hull_meV_per_atom": 39, "magnetic_order": "none"}, "notes_on_the_results": {"notes": ["Of the sites that DFT relaxed, the cheapest is Ba1.", "Relaxing moves the nearest atoms: 4 Au by between 0.08 Å inwards and 0.24 Å outwards. The only distance that shortens by 0.4 Å or more, to under 3.6 Å, is Au–Ba, from 5.27 to 3.55 Å. One further Ba atom moves by 1.5 Å.", "A learned potential (PET-OMat) gave DFT its first guesses, and found no other low minimum by pushing the atoms around this vacancy. From the undistorted crystal, DFT reached the same energy. Also relaxed: Ba5 from a pushed guess, at the same energy (its largest move is Ba's 2.83 Å and its shortest new contact is Au–Ba at 3.42 Å); Ba5 from its first guess, 0.23 eV higher (its largest move is Ba's 0.58 Å); Ba3 from a pushed guess, 0.54 eV higher (its largest move is In's 1.00 Å and its shortest new contact is In–In at 2.98 Å); Ba4 from a pushed guess, 0.56 eV higher; Ba3 from its first guess, 0.59 eV higher; Ba6, 0.60 eV higher; Ba4 from its first guess, 0.73 eV higher; Ba2, 0.91 eV higher. Part of that comparison is only on the relaxation's coarser k-points."]}, "run_times": {"this_property": ["The learned potential PET-OMat, relaxations of a supercell with a vacancy (59 atoms, 6 defect positions): 75 s on 16 vCPUs (Intel Xeon).", "r²SCAN relaxation in a fixed cell, 15 runs (6 k-points): from 31 s (59 atoms, 4 steps) to 5.4 min (59 atoms, 11 steps) on 16 vCPUs, summing to 23 min.", "r²SCAN single point, 10 runs: from 21 s (59 atoms, 6 k-points) to 4.3 min (60 atoms, 60 k-points) on 16 vCPUs, summing to 14 min.", "r²SCAN single point (20 atoms, 18 k-points): 38 s on 4 vCPUs (Intel Xeon).", "Together these used 10 vCPU-hours.", "Its runs, timed or not, include those on the perfect crystal, but not any shared ones behind its element's energy."]}}